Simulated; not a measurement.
{"formula": "LaOF", "space_group": "R-3m", "property": "core-level shift in X-ray photoemission", "of": {"line": "F 1s", "reference": "LiF, in space group 225"}, "method": {"name": "r²SCAN without spin–orbit coupling, with a core electron taken out of one atom in a supercell of 96 atoms, and the valence electrons relaxed (ΔSCF). Our own script subtracts the reference crystal's result", "program": "VASP 6.6.1, with our DFT code and pydefect 0.10.1 for a charged supercell's images", "known_error": "We have set no line of F against a measurement. Counted from the valence band's top, O's line in four ionic oxides came out 1.1 to 1.4 eV too high in our tests, and any such error in the reference's line makes this shift too low, unless this crystal shares it."}, "notes": ["The hole leaves the supercell charged. The screening part includes a correction of +0.52 eV for its periodic images, with the electrons' permittivity of 3.2 to 3.5 that our DFT code gives in r²SCAN.", "Counted from the valence band's top, as the known error's measurements of such crystals are too, a shift tells as much of that top as of the atom's charge. Counted from the Fermi level, as most spectra are, the line would lie higher by up to that top's real distance from the conduction band. The top is r²SCAN's, whose error differs between kinds of state, so a small shift between two crystals with unlike tops may be the functional's.", "The reference is counted from its valence band's top, so the shift is higher than it would be from its Fermi level, by up to its gap. The reference's hole is corrected for its periodic images, and that is subtracted with it.", "A positive shift is a higher binding energy than the reference's. The initial-state part is from the level's depth in the ground state, and the screening part is positive where the hole is screened less well than in the reference. Satellites, vibrations and surfaces are left out.", "The level's depth is from the crystal's own cell, and the screening part from two runs of the supercell with the same settings, with the hole and without. There the hole's atom is a species of its own, and the others may have softer PAW files.", "The reference was calculated at its measured structure.", "The remaining notes are on the crystal's structure and ground state.", "The gap in r²SCAN is typically 20 to 30% too narrow, by our tests."], "values": {"binding_energy_shift_eV": 1.4, "initial_state_part_eV": 2.82, "screening_part_eV": -1.43, "counted_from": "the valence band's top", "reference_counted_from": "the valence band's top"}, "structure": {"cell": {"a": 4.049, "c": 20.224}, "sites": [["La", "6c", 0, 0, 0.2419], ["O", "6c", 0, 0, 0.1228], ["F", "6c", 0, 0, 0.3706]], "relaxed_in": "r²SCAN", "starting_structure": "a calculated one from the Materials Project"}, "ground_state": {"method": "r²SCAN", "program": "our DFT code", "energy_above_hull_meV_per_atom": 0, "magnetic_order": "none"}, "notes_on_the_results": {"notes": ["Only the shift is given, since we have no measured line of the reference to set a scale."]}, "run_times": {"this_property": ["Our DFT code, r²SCAN DFPT permittivity and Born charges with their ground state (6 atoms, 108 k-points, further k-points of its own for the field's response): 13 s on 4 vCPUs (AMD EPYC).", "pydefect, image-charge correction, 2 runs: 1 to 2 s each on 4 vCPUs.", "Our DFT code, r²SCAN DFPT permittivity and Born charges with their ground state (2 atoms, 8×8×8 k-mesh, further k-points of its own for the field's response): 19 s on 4 vCPUs (Intel Xeon).", "Its runs, timed or not, include those on its reference."]}}